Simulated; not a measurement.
{"formula": "CoMnTeO6", "space_group": "P4_2nm", "property": "orbital make-up of the electronic states", "method": {"name": "r²SCAN+U (U = 2.3 eV on Co and 1.7 eV on Mn), with Löwdin's projections of the states", "program": "our DFT code", "known_error": "In our tests on eleven compounds of Cr to Ni, VASP's U, which acts on other orbitals than our DFT code's, gave the d states 1 to 9 points more of the valence edge, in one made the lowest empty state another band's, and moved the d states' centre up by up to 0.4 eV and the anion's p down by up to 0.6 in the five where those were compared, while another choice of orbitals often changes a share by 10 to 60% of itself."}, "notes": ["Our DFT code projects the states on free atoms' orbitals, made orthogonal by Löwdin's method, and our own script averages over energy, so counts and shares are approximate.", "A shell's centre is the mean energy of the middle 80% of its filled states, over all its element's atoms, and its marks are the means around their 10% and 90% points. Its count includes its share of the bonds, so a formally empty shell has one too.", "What a shell has below the lowest energy that is counted, as in the 2s bands of N, O and F, is left out, so its count can be short.", "Energies are from the valence-band top, and states are counted down to −12 eV, or −17 for Te 5s. A shell may have gaps between its marks, so its centre is a mean and needn't be a level. Weight in a distant band can pull a mark far out, and the centre too.", "The U lowers the filled states of the shell that it acts on and raises the empty ones, so these figures depend on its size.", "The shares of the highest filled and the lowest empty state are means over any states that are degenerate with them. Those within 0.3 eV can differ, since a flatter band nearby can outweigh that state.", "The rest of the states lies in shells that aren't named, such as most elements' outer s, or in no orbital, as between the atoms. Most metals' empty p shells aren't projected on, so their neighbours' counts and shares take in part of that weight.", "These states are calculated without spin–orbit coupling, which would split Te 5p.", "The remaining notes are on the crystal's structure and ground state.", "In our tests on oxides, the gap in r²SCAN with a U missed measured ones by 0.5 eV on average, and was about as often too wide as too narrow.", "r²SCAN+U can choose the wrong magnetic order, or give one to a crystal that really has none."], "caution": "The crystal's structure or ground state is in some doubt; see the notes after the results.", "values": {"filled_shells": {"Co 3d": {"electrons_per_atom": 7.1, "centre_eV": -2.46, "lower_mark_eV": -5.4, "upper_mark_eV": -0.3}, "Mn 3d": {"electrons_per_atom": 4.8, "centre_eV": -4.62, "lower_mark_eV": -6.7, "upper_mark_eV": -1.9}, "Te 5s": {"electrons_per_atom": 0.7, "centre_eV": -10.62, "lower_mark_eV": -10.9, "upper_mark_eV": -7.0}, "Te 5p": {"electrons_per_atom": 1.2, "centre_eV": -6.49, "lower_mark_eV": -7.6, "upper_mark_eV": -3.4}, "O 2p": {"electrons_per_atom": 5.0, "centre_eV": -3.64, "lower_mark_eV": -6.9, "upper_mark_eV": -1.2}}, "shares_within_0.3_eV_of_the_valence_band_top_percent": {"Co 3d": 50, "O 2p": 44, "Mn 3d": 3, "Te 5p": 1, "the rest": 3}, "shares_within_0.3_eV_of_the_conduction_band_bottom_percent": {"Mn 3d": 44, "O 2p": 36, "Co 3d": 5, "Te 5s": 4, "Te 5p": 1, "the rest": 9}, "shares_of_the_highest_filled_state_percent": {"O 2p": 60, "Co 3d": 31, "Mn 3d": 5, "the rest": 4}, "shares_of_the_lowest_empty_state_percent": {"Mn 3d": 43, "O 2p": 35, "Te 5s": 7, "Co 3d": 5, "Te 5p": 1, "the rest": 10}, "other_spins_edge_below_the_valence_band_top_eV": 0.04, "other_spins_edge_above_the_conduction_band_bottom_eV": 1.15, "top_and_bottom_have_opposite_spins": false}, "structure": {"cell": {"a": 4.555, "c": 9.032}, "sites": [["Co", "2a", 0, 0, 0], ["Mn", "2a", 0, 0, 0.3306], ["Te", "2a", 0, 0, 0.6674], ["O", "4c", 0.2012, 0.2012, 0.8258], ["O", "4c", 0.1997, 0.1997, 0.1737], ["O", "4c", 0.1871, 0.1871, 0.4979]], "relaxed_in": "r²SCAN+U (U = 2.3 eV on Co and 1.7 eV on Mn)", "starting_structure": "a calculated one from the Alexandria database"}, "ground_state": {"method": "r²SCAN+U", "program": "our DFT code", "energy_above_hull_meV_per_atom": 0, "magnetic_order": "ferromagnetic"}, "notes_on_the_results": {"notes": ["The remaining notes are on the crystal's structure and ground state.", "The gap depends on the magnetic order: on the k-points of the final runs in r²SCAN+U, an order with opposed spins at +15.7 meV per Co or Mn atom has a gap about 0.5 eV wider than the given order's.", "The electrons with a U may settle in several states, and this is the lowest that a search found in this cell."]}, "run_times": {"this_property": ["Our DFT code, r²SCAN+U single point with density of states (18 atoms, 196 k-points, 864-point k-mesh for the density of states, spin-polarised): 79 s on 16 vCPUs (AMD EPYC)."]}}